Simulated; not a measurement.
{"formula": "Ba3Pd8Bi", "space_group": "R3m", "property": "electric field gradients and quadrupole couplings", "method": {"name": "r²SCAN", "program": "our DFT code", "known_error": "In our tests on 74 crystals, 83 quadrupole couplings of various elements lay typically 10% from the measured ones, and within 25% four times in five, though small ones can be far off."}, "notes": ["The gradients are for atoms at rest. Vzz is the tensor's principal value of largest size. A coupling is the size of eQVzz/h, for the isotope's tabulated quadrupole moment Q (Stone, IAEA, INDC(NDS)-0833, 2021, and for Bi arXiv:2503.19488). A site's number counts its element's sites in the structure's order. The gradients are calculated with harder PAW data than usual, which can change the gradients at elements other than Bi by about a tenth.", "Spin–orbit coupling is left out, which can move the gradients at and beside Bi. In our tests it moved some heavy elements' by next to nothing, and Bi's in Bi₂Se₃ by over half."], "caution": "Some of these results are doubtful; see the notes after them.", "structure": {"cell": {"a": 5.701, "c": 27.209}, "sites": [["Ba", "3a", 0, 0, 0], ["Ba", "3a", 0, 0, 0.1291], ["Ba", "3a", 0, 0, 0.5148], ["Pd", "3a", 0, 0, 0.3143], ["Pd", "3a", 0, 0, 0.8156], ["Pd", "9b", 0.165, 0.835, 0.3988], ["Pd", "9b", 0.1658, 0.8342, 0.9], ["Bi", "3a", 0, 0, 0.6466]], "relaxed_in": "r²SCAN", "starting_structure": "a calculated one from the Alexandria database"}, "values": {"sites": {"Ba1": {"Vzz_1e21_V_per_m2": 9.6, "asymmetry": 0.0, "isotope": "137Ba", "quadrupole_coupling_size_MHz": 54.8, "highest_NQR_line_MHz": 27.4}, "Ba2": {"Vzz_1e21_V_per_m2": 0.76, "asymmetry": 0.0, "isotope": "137Ba", "quadrupole_coupling_size_MHz": 4.32, "highest_NQR_line_MHz": 2.16}, "Ba3": {"Vzz_1e21_V_per_m2": -1.25, "asymmetry": 0.0, "isotope": "137Ba", "quadrupole_coupling_size_MHz": 7.11, "highest_NQR_line_MHz": 3.55}, "Pd1": {"Vzz_1e21_V_per_m2": -7.26, "asymmetry": 0.0, "isotope": "105Pd", "quadrupole_coupling_size_MHz": 116, "highest_NQR_line_MHz": 34.8}, "Pd2": {"Vzz_1e21_V_per_m2": -12.0, "asymmetry": 0.0, "isotope": "105Pd", "quadrupole_coupling_size_MHz": 192, "highest_NQR_line_MHz": 57.6}, "Pd3": {"Vzz_1e21_V_per_m2": -12.0, "asymmetry": 0.22, "isotope": "105Pd", "quadrupole_coupling_size_MHz": 192, "highest_NQR_line_MHz": 57.1}, "Pd4": {"Vzz_1e21_V_per_m2": -12.3, "asymmetry": 0.3, "isotope": "105Pd", "quadrupole_coupling_size_MHz": 197, "highest_NQR_line_MHz": 58.0}, "Bi": {"Vzz_1e21_V_per_m2": 4.34, "asymmetry": 0.0, "Vzz_axis": "along c", "isotope": "209Bi", "quadrupole_coupling_size_MHz": 44.3, "highest_NQR_line_MHz": 7.39}}}, "ground_state": {"method": "r²SCAN", "program": "our DFT code", "energy_above_hull_meV_per_atom": 82, "magnetic_order": "none"}, "notes_on_the_results": {"notes": ["At Bi, a coarser mesh of k-points changes the gradient by 5%.", "By Löwdin's projections, Bi's p orbital along the axis of Vzz holds 0.97 electrons, and the two across it 1.01 each on average. These counts move charge from anions to cations, so they compare only between sites with like neighbours, and to about 0.03 electron. In our tests an imbalance of under 0.2 electron followed the gradient poorly.", "The gradient at Pd1, Pd2, Pd3 and Pd4 is what is left of large parts that cancel. In our repeats of gradients over 0.3 × 10²¹ V/m² that passed our other checks, our DFT code's and VASP's sizes differed by over a quarter at 3 of 36 sites of Pd and 12 of 55 of Pt.", "At Ba1, Ba2, Ba3, Pd1, Pd2, Pd3 and Pd4, a coarser mesh of k-points may change the gradient by up to a quarter, or by 0.04 × 10²¹ V/m² where it is small."]}, "run_times": {"this_property": ["Our DFT code, r²SCAN single point with electric field gradients (12 atoms, 864 k-points, 800 eV cutoff): 2.0 min on 16 vCPUs (Intel Xeon).", "Our DFT code, r²SCAN single point with electric field gradients (12 atoms, 392 k-points, 800 eV cutoff): 2.5 min on 4 vCPUs (Intel Xeon).", "Our DFT code, r²SCAN single point (12 atoms, 392 k-points): 67 s on 4 vCPUs (Intel Xeon).", "Together these used 47 vCPU-minutes."]}}